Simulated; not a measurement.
{"formula": "MnOF", "space_group": "Imma", "property": "Bader charges", "method": {"name": "r²SCAN+U (U = 1.7 eV on Mn), with Bader's analysis of the density", "program": "our DFT code", "known_error": "In our tests on over 100 crystals, our DFT code's and VASP's mean charges of an element differed by 0.01 e in the median, and by about 0.3 e at most, in perchlorates, where our DFT code's match a calculation with all the electrons."}, "notes": ["A Bader charge is not an oxidation state: in a salt it's usually smaller, and in an alloy it also counts how the atoms share the space.", "Our own script averages the atoms' charges, and gives any maximum of the density on a bond between two like atoms of a non-metal or metalloid to those atoms.", "The remaining notes are on the crystal's structure and ground state.", "In our tests on oxides, the gap in r²SCAN with a U missed measured ones by 0.5 eV on average, and was about as often too wide as too narrow.", "r²SCAN+U can choose the wrong magnetic order, or give one to a crystal that really has none."], "values": {"mean_charges_e": {"Mn": 1.91, "O": -1.14, "F": -0.77}, "mean_basin_volumes_Å3": {"Mn": 8.2, "O": 14.8, "F": 14.4}}, "structure": {"cell": {"a": 3.757, "b": 4.312, "c": 9.229}, "sites": [["Mn", "4e", 0, 0.25, 0.1342], ["O", "4e", 0, 0.25, 0.3366], ["F", "4e", 0, 0.25, 0.9241]], "relaxed_in": "r²SCAN+U (U = 1.7 eV on Mn)", "starting_structure": "a calculated one from the Materials Project"}, "ground_state": {"method": "r²SCAN+U", "program": "our DFT code", "energy_above_hull_meV_per_atom": 36, "magnetic_order": "antiferromagnetic"}, "notes_on_the_results": {"notes": ["The remaining notes are on the crystal's structure and ground state.", "The crystal's relaxation began in space group C2/m with 6 atoms in the primitive cell, and ended within 0.03 Å of the higher symmetry of space group Imma.", "Another structure of this formula, one from the Materials Project in space group Cmmm, lies 22 meV per atom below the crystal."]}, "run_times": {"this_property": ["Our DFT code, r²SCAN+U single point with Bader charges (12 atoms, 240 k-points, spin-polarised): 16 s on 16 vCPUs (AMD EPYC)."]}}